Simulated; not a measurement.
{"formula": "Ca2NiO4", "space_group": "I4/mmm", "property": "surface energy and work function", "of": {"face": "(1 0 1)", "terminations": ["NiO, with O at 0.57 Å beneath it as cut", "O, with Ca at 0.69 Å beneath it as cut"]}, "method": {"name": "r²SCAN on a slab", "program": "dft", "known_error": "In our r²SCAN tests on four faces of Fe and Ni, work functions were 0.25 to 1.0 eV too low, and Fe's mean surface energy matched measurement; other magnets' are untested."}, "notes": ["The slab was started in the crystal's magnetic order, and no other was tried at the face.", "The surface stress is rough: in our test on one face of a metal, it went from 0.8 to 1.9 N/m with the mesh and the thickness.", "The cut breaks 26.7 Ca–O (2.48 to 2.61 Å) and 8.9 Ni–O (1.84 to 1.89 Å) bonds per nm², for the two new faces together.", "The slab's two sides differ, so its energy and stress are their means, and any pair of numbers is in the order of the terminations.", "The slab's atoms weren't shaken in DFT, so any distortion that orders the orbitals at the face may have been missed. In our tests with a U on six faces whose ions have a choice of orbitals, shaking lowered two surface energies, by 12 and 23%.", "The slab is bare and stoichiometric. A learned potential (PET-OMat) chose its cut and starting positions, from which r²SCAN relaxed it, with its middle held. A reconstruction may have been missed, and no other thickness was tried.", "The remaining notes are on the crystal's structure and ground state.", "Without a U, r²SCAN can turn an insulating oxide or halide with moments into a metal.", "r²SCAN can give a metal moments that are too large, or that the real one lacks, and can choose the wrong order."], "caution": "Some of these results are doubtful; see the notes after them.", "values": {"mean_surface_energy_J_per_m2": 1.17, "work_function_eV": [5.51, 5.45], "mean_tensile_surface_stress_averaged_over_directions_N_per_m": 0.4, "outer_atoms_move_out_from_slab_middle_A": [{"Ni": -0.11, "O": 0.15}, {"O": -0.43}]}, "structure": {"cell": {"a": 3.68, "c": 11.655}, "sites": [["Ca", "4e", 0, 0, 0.3579], ["Ni", "2a", 0, 0, 0], ["O", "4c", 0, 0.5, 0], ["O", "4e", 0, 0, 0.162]], "relaxed_in": "r²SCAN", "starting_structure": "a calculated one from the Open Quantum Materials Database", "slab": {"atoms": 21, "thickness_A": 10.5, "surface_cell": {"a": 3.68, "b": 6.38, "gamma": 106.8}}}, "ground_state": {"method": "r²SCAN", "program": "dft", "energy_above_hull_meV_per_atom": 65, "magnetic_order": "ferromagnetic", "kind_of_order_is_decided_in_this_method": false}, "notes_on_the_results": {"notes": ["In r²SCAN+U (U = 2.4 eV on Ni) the crystal is a metal. Here it's relaxed and cut without the U, which our slabs keep only for closed shells, or for magnets with a clear gap. The slab's d or f electrons may still have settled in other orbitals than the crystal's, which isn't checked directly.", "Another cut of this face gives 1.14 J/m².", "The remaining notes are on the crystal's structure and ground state.", "Another structure of this formula, one built by analogy with a form of Ca₂MnO₄, in space group I4_1/acd, lies 32 meV per atom below the crystal.", "The magnetic order is undecided, since the lowest states are too close to rank with confidence."]}, "run_times": {"this_property": ["The learned potential PET-OMat, first guess at the structure, which DFT may not use (7 atoms): 14 s on 4 vCPUs (AMD EPYC).", "The learned potential PET-OMat, screening and relaxations of candidate slabs, 3 runs (at most 96 atoms): from 59 s (1 face) to 5.8 min (13 faces) on 16 vCPUs (AMD EPYC), summing to 8.4 min.", "r²SCAN relaxation in a fixed cell, 4 runs (spin-polarised, cell with vacuum): from 23 s (14 atoms, 100 k-points, 6 steps) to 4.9 min (56 atoms, 30 k-points, 13 steps) on 16 vCPUs (AMD EPYC), summing to 8.8 min.", "r²SCAN single point, 8 runs (spin-polarised): from 20 s (14 atoms, 225 k-points, cell with vacuum) to 3.4 min (56 atoms, 60 k-points, cell with vacuum) on 16 vCPUs (AMD EPYC), summing to 12 min.", "Together these used 7.8 vCPU-hours.", "These runs were for 4 cuts of its faces together."]}}